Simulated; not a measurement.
{"formula": "ZnBeSe2", "space_group": "I-42d", "property": "relaxed structure and formation energy", "method": {"name": "r²SCAN", "program": "dft", "known_error": "On compounds other than oxides and halides in our tests, it missed measured formation enthalpies by 0.06 eV per atom and volumes by 1.6% on average. Its competing phases and elements may have used one too. Put on one zero, their energies agreed within 0.13 meV per atom in nine of ten, but about one magnetic run in fifty ended in another state."}, "notes": ["A learned potential took the relaxation's first steps, and DFT finished it. No distortion of lower symmetry was looked for, except any that an order of spins or orbitals brings, so the crystal may be unstable against one.", "The hull is built from a list of measured and predicted phases of these elements, in the same method. Most of those were relaxed by a learned potential and then loosely by DFT, which in a few left the potential's cell as it was.", "The formation energy is relative to hcp Zn, hcp Be and trigonal Se.", "Our list of phases has no other structure of this formula, so none was compared.", "The gap in r²SCAN is typically 20 to 30% too narrow, by our tests."], "values": {"formation_energy_eV_per_atom": -0.884, "energy_above_hull_meV_per_atom": 10, "cohesive_energy_eV_per_atom": 3.47, "band_gap_eV": 3.15, "gap_is_direct": true, "least_direct_gap_eV": 3.15, "density_g_per_cm3": 4.88, "volume_Å3_per_atom": 19.77, "magnetic_order": "none", "dimensions_of_bonding": 3, "is_polar": false, "nearest_neighbours_Å": {"Be–Se": 2.25, "Zn–Se": 2.45}, "neighbours": {"Zn": "4 Se at 2.45 Å [ZnSe₄ tetrahedron, angles 107 to 114°]", "Be": "4 Se at 2.25 Å [BeSe₄ tetrahedron]", "Se": "2 Be at 2.25 Å and 2 Zn at 2.45 Å"}, "shortest_distances_of_other_pairs_Å": {"Zn–Zn": 3.81, "Zn–Be": 3.81, "Be–Be": 3.81}, "lowest_mixture_of_other_formulas": [{"formula": "BeSe", "space_group": "F-43m", "share_of_atoms": 0.5, "formation_energy_eV_per_atom": -0.939, "structure_is_from": "the Materials Project"}, {"formula": "ZnSe", "space_group": "F-43m", "share_of_atoms": 0.5, "formation_energy_eV_per_atom": -0.851, "structure_is_from": "the Materials Project"}], "energy_above_that_mixture_meV_per_atom": 10}, "structure": {"cell": {"a": 5.434, "c": 10.711}, "sites": [["Zn", "4a", 0, 0, 0], ["Be", "4b", 0, 0, 0.5], ["Se", "8d", 0.2815, 0.25, 0.125]], "relaxed_in": "r²SCAN", "before_relaxation": {"source": "a calculated one, made by putting other elements into a structure from the Materials Project or the Crystallography Open Database and relaxing it with the learned potential PET-OMat", "space_group": "I-42d", "cell": {"a": 5.482, "c": 10.79}, "sites": [["Zn", "4a", 0, 0, 0], ["Be", "4b", 0, 0, 0.5], ["Se", "8d", 0.2842, 0.25, 0.125]]}}, "notes_on_the_results": {"notes": ["Through its 4 Se, Zn shares corners with 4 Zn (Zn–Se–Zn 103°) and 8 Be. Through its 4 Se, Be shares corners with 8 Zn and 4 Be (Be–Se–Be 116°).", "No moments survive from a start with parallel spins.", "The band gap is direct, at Γ."]}, "run_times": {"relaxation_and_ground_state": ["r²SCAN single point, 2 runs (8 atoms): 7 s (245 k-points) and 16 s (75 k-points, spin-polarised) on 4 vCPUs (Intel Xeon).", "r²SCAN relaxation (8 atoms, 75 k-points, 4 steps): 8 s on 4 vCPUs (Intel Xeon 6975P-C).", "r²SCAN single point with band energies, 2 runs (8 atoms, 75 k-points): 6 s (bands at 3 k-points) and 15 s (bands at 61 k-points) on 4 vCPUs (AMD EPYC).", "Together these used 3.5 vCPU-minutes."]}}